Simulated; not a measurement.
{"material": "amorphous SiO₂/largely crystalline HfO₂ with an oxide layer of 75% Ce and 25% Sr", "family": "dipole layers between amorphous silica and largely crystalline hafnia", "design": {"dopant": "Sr", "codopant": "Ce", "share": 75}, "added_cations_1e14_per_cm2": {"Ce": 5.44, "Sr": 1.81}, "method": "Learned potentials made this structure. NEP89 quenched the two films, and PET-MAD relaxed them, and then, with every mass set to 25 u, melted the middle of the stack at 5000 K, held it at 3200 K for 4.5 ps, cooled it to 1400 K in 9 ps and then to 100 K, and relaxed it. r²SCAN at 500 eV (PAW, Γ point, dipole correction) then relaxed it for up to 12 steps, towards 0.12 eV/Å. Atoms tagged 0 stayed where the potentials put them, and those tagged 2 moved as one body. The undoped stacks' and crystalline oxides' values were calculated beforehand in the DFT code, with the same PAW files. A threshold shift is the vacuum step of a blank, which is the same stack with a layer of HfO₂, less this stack's.", "check_against_measurements": "This method missed its check: for six elements, differences between mean shifts were 0.32 V off, where 0.25 was allowed and predicting no change gives 0.44. That supports a large change's direction, and not its size. The other quantities are unchecked. No measured shift was compared for Ce. Measured with Sr alone, in other stacks: the most negative of five caps of unknown dose (Kirsch et al., Applied Physics Letters, 2008), whose shifts were 0.25 to 0.6 V in size (Sivasubramani et al., VLSI Symposium 2007).", "limits": "There is no silicon channel, gate metal or fixed charge, and the layer was put at the interface by hand. The potentials have no explicit long-range electrostatics. PET-MAD's energies favour large dipoles more than r²SCAN's do, so it probably exaggerates differences between layers. The slab's free faces can set its gap. The melt's height is fixed by an assumed volume for each oxide, which the added thickness mostly repeats.", "note": "This is one small glass. Its step scatters from glass to glass by 0.6 to 1.2 V, depending on the layer, so only the mean of many is a prediction. A state's shares are as the DFT code divides it among the atoms, and another division would give other shares.", "zero_of_the_shifts": "The blank only adds HfO₂ to HfO₂, which should shift nothing, yet its vacuum step lies 0.26 ± 0.05 V from that of the stack with no layer, for an unknown cause. So the zero of these shifts is unsure by about that much, and those from the blank were mostly more negative than the measured ones.", "threshold_shift_of_all_cells_V": {"mean": -0.599, "standard_error": 0.063, "cells": 122, "mean_from_the_stack_with_no_layer": -0.347}, "r2SCAN": {"vacuum_step_hafnia_less_silica_eV": -1.608, "slab_gap_eV": 1.679, "highest_filled_state_shares": {"Si": 0.03, "O": 0.94, "Hf": 0.0, "Ce": 0.03, "Sr": 0.0}, "lowest_empty_state_shares": {"Si": 0.0, "O": 0.04, "Hf": 0.0, "Ce": 0.96, "Sr": 0.0}, "threshold_shift_V": -0.414, "largest_force_left_eV_per_angstrom": 0.098, "dopants": {"Ce": {"effective_coordination_number": 5.98, "oxygen_bond_angstrom": 2.295, "share_of_its_oxygens_on_Si": 0.47, "share_of_its_oxygens_on_Hf": 0.57}, "Sr": {"effective_coordination_number": 5.72, "oxygen_bond_angstrom": 2.598, "share_of_its_oxygens_on_Si": 0.82, "share_of_its_oxygens_on_Hf": 0.36}}, "Si_O_Si_bridges": 40, "oxygens_on_one_Si": 16, "O_O_bonds": 0}, "structure_from_the_learned_potentials": {"cell_angstrom": [10.5, 10.5, 30.0], "elements": "Si O Si O Si O Si Si O O O Si O Si O O O Si O O O O Si O Si O O O O Si O O O O O O Si Si Si Si Si O O O O O Si O O O O O O O O O Si O O O Si Si O O O Si O Si O O Si Si O O Hf Hf O O Hf O Hf O O O O Hf Hf O Hf O Hf O O Hf O O O O O Hf O Hf O O O O Hf O O O O Hf O O Hf O O Hf Hf O O Hf O Hf Hf O Hf O O O Hf O O O Hf O O O O O O Hf Hf O O O O O Ce O Ce Ce O Sr O O O O O Ce O Sr O Ce O Ce", "tags": "0101000011111101111111011001100100101110100001111000001000010100110100101212211221211221122211122111212111112212111122111222121212212212221212221111111111111111111111", "positions_angstrom": [[3.743, 9.258, 7.579], [4.459, 6.384, 12.98], [0.996, 9.025, 6.738], [2.391, 6.048, 14.665], [5.669, 6.847, 7.745], [3.729, 0.395, 7.793], [1.188, 6.043, 6.418], [9.689, 3.949, 6.187], [0.816, 8.617, 17.09], [4.315, 1.721, 11.263], [9.0, 2.654, 10.612], [8.737, 1.322, 9.678], [1.907, 6.807, 10.13], [1.866, 5.236, 10.65], [6.398, 7.084, 9.17], [5.356, 0.431, 13.505], [1.646, 0.129, 13.03], [4.992, 0.393, 11.919], [0.402, 4.695, 10.208], [4.877, 2.716, 14.877], [4.024, 3.052, 18.803], [1.994, 5.437, 12.275], [3.985, 4.706, 6.54], [6.368, 9.572, 15.897], [1.588, 0.954, 14.416], [5.349, 4.508, 5.614], [6.988, 3.467, 7.448], [8.811, 0.159, 10.795], [1.627, 8.256, 20.587], [10.188, 5.199, 8.853], [9.614, 4.097, 7.814], [7.938, 9.232, 13.085], [8.946, 6.193, 9.137], [3.477, 3.138, 6.778], [9.764, 3.133, 15.583], [4.702, 2.614, 8.86], [2.881, 6.494, 13.184], [7.815, 9.583, 11.514], [4.281, 3.111, 10.346], [4.295, 1.884, 7.475], [5.974, 5.643, 16.249], [2.595, 9.152, 6.43], [4.532, 5.652, 7.79], [8.241, 4.316, 5.482], [0.747, 9.041, 8.348], [2.883, 4.012, 10.243], [9.445, 1.767, 14.817], [7.384, 5.938, 11.402], [2.326, 8.026, 13.036], [8.18, 1.117, 6.443], [0.695, 7.567, 6.071], [9.844, 1.242, 8.453], [0.072, 10.287, 6.25], [0.232, 5.026, 5.601], [1.434, 9.243, 10.851], [2.716, 5.594, 6.015], [6.854, 4.629, 6.296], [5.634, 1.477, 6.663], [7.288, 1.22, 8.854], [9.571, 1.818, 13.191], [9.772, 1.103, 6.801], [8.907, 2.978, 12.227], [5.046, 8.304, 7.243], [3.22, 8.6, 8.972], [3.861, 9.705, 11.877], [7.727, 6.81, 10.084], [6.85, 6.189, 6.806], [1.734, 8.349, 9.537], [0.929, 5.877, 8.029], [10.278, 2.436, 6.003], [2.301, 9.418, 12.198], [7.044, 1.832, 7.358], [1.172, 3.492, 19.485], [2.992, 3.082, 22.506], [8.069, 3.053, 20.318], [1.744, 6.574, 24.092], [5.847, 4.828, 24.516], [1.683, 1.319, 20.718], [2.801, 10.042, 20.467], [0.597, 4.825, 24.518], [1.744, 3.076, 24.092], [3.878, 10.21, 18.735], [8.242, 3.076, 22.506], [9.396, 6.694, 18.766], [6.564, 3.042, 18.844], [9.656, 8.324, 22.988], [6.994, 3.076, 24.093], [6.988, 8.128, 19.851], [2.828, 2.985, 20.427], [0.6, 8.325, 24.512], [4.406, 8.328, 22.988], [5.521, 10.078, 22.702], [4.2, 1.314, 20.822], [5.39, 4.73, 18.94], [2.736, 0.375, 15.404], [0.599, 1.327, 24.515], [8.241, 6.579, 22.506], [6.932, 1.263, 20.571], [5.305, 4.122, 11.012], [5.438, 1.35, 19.099], [3.04, 4.83, 24.464], [8.162, 6.531, 20.38], [0.27, 6.573, 22.702], [9.318, 4.773, 20.821], [9.445, 1.409, 20.838], [1.308, 10.089, 19.074], [7.97, 9.973, 20.237], [3.529, 8.542, 16.859], [0.272, 3.077, 22.702], [2.99, 10.076, 22.504], [10.272, 5.773, 16.075], [9.657, 4.824, 22.989], [1.596, 6.448, 18.81], [3.892, 4.845, 20.746], [2.253, 10.067, 17.234], [6.738, 5.211, 14.915], [8.291, 1.33, 24.464], [1.743, 10.075, 24.089], [0.18, 8.304, 19.093], [5.067, 1.331, 17.015], [4.146, 8.381, 20.87], [9.657, 1.327, 22.988], [5.848, 1.326, 24.518], [6.992, 6.577, 24.091], [0.283, 1.47, 19.22], [3.041, 8.326, 24.463], [3.02, 6.775, 20.365], [3.04, 1.328, 24.457], [6.636, 10.274, 18.609], [8.288, 4.828, 24.461], [4.406, 4.828, 22.989], [1.669, 1.553, 17.576], [8.292, 8.327, 24.464], [8.24, 10.078, 22.507], [6.048, 1.046, 15.287], [5.52, 3.077, 22.704], [2.991, 6.577, 22.506], [5.849, 8.329, 24.515], [1.874, 4.433, 16.764], [0.268, 10.076, 22.702], [9.381, 8.313, 20.858], [4.408, 1.326, 22.986], [6.994, 10.077, 24.093], [5.52, 6.579, 22.701], [7.34, 2.96, 12.658], [8.13, 8.28, 10.598], [9.304, 2.869, 18.672], [5.274, 7.084, 15.993], [3.402, 2.757, 16.332], [6.777, 5.026, 20.38], [5.6, 8.55, 17.862], [10.443, 4.766, 18.054], [4.668, 4.737, 16.793], [8.907, 9.222, 15.422], [8.057, 1.132, 15.325], [9.389, 10.04, 18.837], [6.288, 10.198, 11.222], [0.102, 0.592, 15.117], [6.744, 5.768, 17.687], [2.805, 6.512, 16.821], [9.63, 4.332, 12.775], [5.596, 8.415, 13.864], [4.291, 6.603, 18.759], [0.477, 4.579, 14.512], [1.778, 2.561, 14.404], [6.237, 4.759, 12.775]]}, "structure_after_r2SCAN": {"cell_angstrom": [10.5, 10.5, 30.0], "elements": "Si O Si O Si O Si Si O O O Si O Si O O O Si O O O O Si O Si O O O O Si O O O O O O Si Si Si Si Si O O O O O Si O O O O O O O O O Si O O O Si Si O O O Si O Si O O Si Si O O Hf Hf O O Hf O Hf O O O O Hf Hf O Hf O Hf O O Hf O O O O O Hf O Hf O O O O Hf O O O O Hf O O Hf O O Hf Hf O O Hf O Hf Hf O Hf O O O Hf O O O Hf O O O O O O Hf Hf O O O O O Ce O Ce Ce O Sr O O O O O Ce O Sr O Ce O Ce", "tags": "0101000011111101111111011001100100101110100001111000001000010100110100101212211221211221122211122111212111112212111122111222121212212212221212221111111111111111111111", "positions_angstrom": [[3.743, 9.258, 7.579], [4.5, 6.552, 12.662], [0.996, 9.025, 6.738], [2.578, 6.074, 14.466], [5.669, 6.847, 7.745], [3.729, 0.395, 7.793], [1.188, 6.043, 6.418], [9.689, 3.949, 6.187], [0.719, 9.02, 16.72], [4.344, 1.836, 11.244], [8.917, 2.758, 10.528], [8.734, 1.38, 9.649], [1.87, 6.853, 10.075], [1.884, 5.291, 10.567], [6.398, 7.084, 9.17], [5.356, 0.548, 13.381], [1.733, 0.337, 12.852], [5.028, 0.477, 11.798], [0.443, 4.671, 10.173], [5.098, 3.155, 14.434], [3.956, 3.497, 18.419], [1.984, 5.577, 12.181], [3.985, 4.706, 6.54], [6.377, 9.866, 15.711], [1.689, 1.307, 14.138], [5.349, 4.508, 5.614], [6.988, 3.467, 7.448], [8.882, 0.241, 10.772], [1.552, 8.73, 20.228], [10.188, 5.199, 8.853], [9.614, 4.097, 7.814], [8.047, 9.348, 13.009], [8.946, 6.193, 9.137], [3.477, 3.138, 6.778], [9.847, 3.444, 15.394], [4.702, 2.614, 8.86], [2.957, 6.642, 13.003], [7.888, 9.65, 11.438], [4.334, 3.2, 10.306], [4.295, 1.884, 7.475], [5.875, 6.177, 15.964], [2.595, 9.152, 6.43], [4.532, 5.652, 7.79], [8.241, 4.316, 5.482], [0.747, 9.041, 8.348], [2.948, 4.108, 10.221], [9.557, 2.031, 14.687], [7.384, 6.024, 11.432], [2.37, 8.182, 13.0], [8.18, 1.117, 6.443], [0.695, 7.567, 6.071], [9.844, 1.242, 8.453], [0.072, 10.287, 6.25], [0.232, 5.026, 5.601], [1.422, 9.299, 10.813], [2.716, 5.594, 6.015], [6.854, 4.629, 6.296], [5.634, 1.477, 6.663], [7.288, 1.22, 8.854], [9.724, 2.045, 13.06], [9.772, 1.103, 6.801], [8.899, 3.123, 12.126], [5.046, 8.304, 7.243], [3.22, 8.6, 8.972], [3.896, 9.795, 11.709], [7.733, 6.84, 10.083], [6.85, 6.189, 6.806], [1.726, 8.387, 9.518], [0.929, 5.877, 8.029], [10.278, 2.436, 6.003], [2.349, 9.551, 12.099], [7.044, 1.832, 7.358], [1.08, 3.942, 19.173], [2.922, 3.543, 22.104], [7.985, 3.528, 19.932], [1.673, 7.035, 23.69], [5.776, 5.29, 24.114], [1.617, 1.766, 20.336], [2.726, 10.506, 20.068], [0.526, 5.286, 24.117], [1.673, 3.537, 23.69], [3.762, 10.791, 18.335], [8.171, 3.537, 22.105], [9.284, 7.146, 18.345], [6.498, 3.538, 18.461], [9.585, 8.785, 22.586], [6.923, 3.538, 23.691], [6.896, 8.589, 19.523], [2.765, 3.421, 20.045], [0.528, 8.786, 24.111], [4.335, 8.789, 22.586], [5.45, 10.539, 22.301], [4.135, 1.781, 20.445], [5.282, 5.196, 18.616], [2.874, 0.852, 15.144], [0.528, 1.788, 24.113], [8.17, 7.041, 22.104], [6.863, 1.755, 20.192], [5.421, 4.191, 10.886], [5.379, 1.825, 18.726], [2.969, 5.291, 24.062], [8.063, 7.0, 19.979], [0.199, 7.034, 22.301], [9.259, 5.244, 20.39], [9.367, 1.831, 20.436], [1.182, 10.531, 18.711], [7.897, 10.447, 19.845], [3.364, 8.983, 16.672], [0.201, 3.538, 22.3], [2.919, 10.537, 22.103], [10.475, 6.227, 15.73], [9.586, 5.286, 22.587], [1.433, 6.89, 18.512], [3.84, 5.29, 20.358], [2.119, 10.545, 16.876], [6.778, 5.924, 14.667], [8.22, 1.791, 24.062], [1.672, 10.536, 23.688], [0.096, 8.729, 18.749], [5.112, 1.812, 16.619], [4.069, 8.837, 20.433], [9.586, 1.788, 22.587], [5.777, 1.788, 24.116], [6.921, 7.038, 23.689], [0.216, 1.932, 18.853], [2.97, 8.788, 24.061], [2.916, 7.236, 19.999], [2.97, 1.79, 24.056], [6.516, 10.711, 18.303], [8.217, 5.289, 24.059], [4.335, 5.289, 22.587], [1.618, 2.038, 17.255], [8.221, 8.788, 24.062], [8.169, 10.539, 22.105], [6.148, 1.424, 14.968], [5.449, 3.538, 22.302], [2.92, 7.038, 22.104], [5.778, 8.791, 24.113], [1.931, 4.815, 16.619], [0.197, 10.537, 22.301], [9.314, 8.768, 20.456], [4.338, 1.788, 22.585], [6.924, 10.538, 23.692], [5.449, 7.04, 22.299], [7.394, 3.021, 12.729], [8.161, 8.337, 10.529], [9.229, 3.335, 18.299], [4.934, 7.466, 15.661], [3.446, 3.234, 15.98], [6.705, 5.48, 20.022], [5.493, 8.969, 17.537], [10.399, 5.189, 17.76], [4.778, 5.058, 16.481], [8.993, 9.453, 15.374], [8.175, 1.374, 15.176], [9.267, 10.443, 18.394], [6.341, 10.249, 11.164], [0.273, 0.908, 14.979], [6.591, 6.492, 17.408], [2.613, 6.987, 16.496], [9.59, 4.533, 12.565], [5.776, 8.517, 13.609], [4.112, 6.991, 18.369], [0.476, 4.875, 14.189], [1.841, 2.914, 14.052], [6.156, 4.806, 12.759]]}, "run_times": ["melt and quench of 2 cells with the learned potential PET-MAD, 64 runs (166 atoms): 2,033 to 5,588 s each on 4 vCPUs (AMD EPYC, Intel Xeon).", "r²SCAN relaxation, 128 runs (166 atoms): 487 to 14,001 s each on 16 vCPUs (AMD EPYC, Intel Xeon).", "HSE06 single point, 4 runs (166 atoms): 531 to 1,068 s each on 16 vCPUs (AMD EPYC, Intel Xeon)."]}